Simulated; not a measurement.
{"formula": "Pd3Au4Al4", "space_group": "Immm", "property": "orbital make-up of the electronic states", "method": {"name": "r²SCAN, with Löwdin's projections of the states", "program": "our DFT code", "known_error": "In our tests on 61 crystals, our DFT code and VASP agreed within 0.05 eV on a centre and 1 point on a share nine times in ten, but another choice of orbitals often changes a share by 10 to 60% of itself, and typically moves a centre by 0.1 eV, or by 0.3 for an early metal's d and 0.7 for a metal's p."}, "notes": ["Our DFT code projects the states on free atoms' orbitals, made orthogonal by Löwdin's method, and our own script averages over energy, so counts and shares are approximate.", "A shell's centre is the mean energy of the middle 80% of its filled states, over all its element's atoms, and its marks are the means around their 10% and 90% points. Its count includes its share of the bonds, so a formally empty shell has one too.", "Energies are from the Fermi level, and states are counted down to −12 eV, or −17 for Al 3p. A shell may have gaps between its marks, so its centre is a mean and needn't be a level. Weight in a distant band can pull a mark far out, and the centre too.", "Densities of states are of both spins, and are converged to about 5%, except beside narrow peaks and in dips. Those at the Fermi level are averaged over about 0.1 eV, so beside a steep edge they take in its tail.", "The rest of the states lies in shells that aren't named, such as most elements' outer s, or in no orbital, as between the atoms. Most metals' empty p shells aren't projected on, so their neighbours' counts and shares take in part of that weight.", "These states are calculated without spin–orbit coupling, which would split Au 5d."], "values": {"filled_shells": {"Pd 4d": {"electrons_per_atom": 9.4, "centre_eV": -3.41, "lower_mark_eV": -5.7, "upper_mark_eV": -1.8}, "Au 5d": {"electrons_per_atom": 9.6, "centre_eV": -5.15, "lower_mark_eV": -6.7, "upper_mark_eV": -3.1}, "Al 3p": {"electrons_per_atom": 2.3, "centre_eV": -4.15, "lower_mark_eV": -7.8, "upper_mark_eV": -0.7}}, "states_at_the_fermi_level_per_eV_per_atom": 0.25, "mean_states_per_eV_per_atom_in_ranges_from_the_fermi_level": {"−1.5 to 0 eV": 0.36, "−0.3 to 0 eV": 0.26, "0 to 0.3 eV": 0.25, "0 to 1.5 eV": 0.21}, "shares_at_the_fermi_level_percent": {"Al 3p": 44, "Pd 4d": 20, "Au 5d": 9, "the rest": 27}, "states_at_the_fermi_level_per_eV_per_atom_of_its_element": {"Pd 4d": 0.19, "Au 5d": 0.062, "Al 3p": 0.31}}, "structure": {"cell": {"a": 2.97, "b": 7.392, "c": 15.913}, "sites": [["Pd", "2a", 0, 0, 0], ["Pd", "4j", 0.5, 0, 0.405], ["Au", "8l", 0, 0.3133, 0.3443], ["Al", "4h", 0, 0.206, 0.5], ["Al", "4i", 0, 0, 0.2659]], "relaxed_in": "r²SCAN", "starting_structure": "a calculated one from the Alexandria database"}, "ground_state": {"method": "r²SCAN", "program": "our DFT code", "energy_above_hull_meV_per_atom": 68, "magnetic_order": "none"}, "notes_on_the_results": {"notes": ["Within 1.5 eV of the Fermi level the density of states, per eV and atom and averaged over about 0.1 eV, is highest (0.49) at the lower end of that range. Within 1.5 eV of the Fermi level it is lowest (0.17) at +0.85 eV."]}, "run_times": {"this_property": ["Our DFT code, r²SCAN single point with density of states (11 atoms, 12×12×12 k-mesh, 22×22×22 k-mesh for the density of states): 1.7 min on 16 vCPUs (AMD EPYC)."]}}